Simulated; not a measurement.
{"formula": "K2MgThTe4", "space_group": "P2/m", "property": "Bader charges", "method": {"name": "r²SCAN+rVV10, with Bader's analysis of the density", "program": "our DFT code", "known_error": "In our tests on over 100 crystals, our DFT code's and VASP's mean charges of an element differed by 0.01 e in the median, and by about 0.3 e at most, in perchlorates, where our DFT code's match a calculation with all the electrons."}, "notes": ["Sites are numbered by element in the order of the structure's list, and are given only where an element's atoms differ by 0.05 e or more.", "A Bader charge is not an oxidation state: in a salt it's usually smaller, and in an alloy it also counts how the atoms share the space.", "Our own script averages the atoms' charges, and gives any maximum of the density on a bond between two like atoms of a non-metal or metalloid to those atoms.", "The values leave out spin–orbit coupling.", "The remaining notes are on the crystal's structure and ground state.", "The gap in r²SCAN+rVV10 is typically 20 to 30% too narrow, by our tests.", "With spin–orbit coupling a gap in r²SCAN+rVV10 is usually too narrow, so it needn't be nearer the real one than the gap without."], "structure": {"cell": {"a": 7.689, "b": 4.51, "c": 8.531, "beta": 108.16}, "sites": [["K", "1a", 0, 0, 0], ["K", "1e", 0.5, 0.5, 0], ["Mg", "1f", 0, 0.5, 0.5], ["Th", "1g", 0.5, 0, 0.5], ["Te", "2m", 0.2261, 0, 0.7027], ["Te", "2n", 0.2565, 0.5, 0.2831]], "relaxed_in": "r²SCAN+rVV10", "starting_structure": "a calculated one from the Alexandria database"}, "values": {"mean_charges_e": {"K": 0.79, "Mg": 1.65, "Th": 2.08, "Te": -1.33}, "charges_of_unlike_sites_e": {"Te1": -1.38, "Te2": -1.27}, "mean_basin_volumes_Å3": {"K": 22.4, "Mg": 7.3, "Th": 23.9, "Te": 51.3}}, "ground_state": {"method": "r²SCAN+rVV10", "program": "our DFT code", "energy_above_hull_meV_per_atom": 31, "magnetic_order": "none"}, "run_times": {"this_property": ["Our DFT code, r²SCAN+rVV10 single point with Bader charges (8 atoms, 140 k-points): 40 s on 4 vCPUs (Intel Xeon)."]}}